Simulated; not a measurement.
{"formula": "Ca2La8Cr5Ti5O30", "space_group": "P-1", "property": "electric field gradients and quadrupole couplings", "method": {"name": "r²SCAN+U (U = 1 eV on Cr and 1.4 eV on Ti)", "program": "dft", "known_error": "In our tests on 74 crystals, none a known magnet or with a U, 83 quadrupole couplings lay typically 10% from the measured ones, but small ones can be far off, and in four salts with nearly degenerate d orbitals Fe's Mössbauer splittings were mostly 1.6 to 3 times too large."}, "notes": ["The gradients are for atoms at rest. Vzz is the tensor's principal value of largest size. A coupling is the size of eQVzz/h, for the isotope's tabulated quadrupole moment Q (Stone, IAEA, INDC(NDS)-0833, 2021). A site's number counts its element's sites in the structure's order.", "The gradients are those of the magnetic state, whose order, uneven filling of the orbitals or slight distortion can give a site a gradient or an asymmetry that the structure's symmetry forbids. Where it makes a site's atoms differ, the largest is given. An NQR line leaves out the hyperfine field of that order, which would split it.", "The remaining notes are on the crystal's structure and ground state.", "In our tests on oxides, the gap in r²SCAN with a U missed measured ones by 0.5 eV on average, and was about as often too wide as too narrow.", "r²SCAN+U can choose the wrong magnetic order, or give one to a crystal that really has none."], "caution": "Some of these results are doubtful; see the notes after them.", "structure": {"cell": {"a": 5.544, "b": 5.568, "c": 22.478, "alpha": 89.9, "beta": 97.37, "gamma": 119.9}, "sites": [["Ca", "2i", 0.0984, 0.5457, 0.6584], ["La", "2i", 0.1042, 0.0539, 0.1493], ["La", "2i", 0.2854, 0.143, 0.4471], ["La", "2i", 0.3017, 0.6529, 0.9502], ["La", "2i", 0.5028, 0.2552, 0.753], ["Cr", "1a", 0, 0, 0], ["Cr", "2i", 0.1995, 0.601, 0.8007], ["Cr", "2i", 0.4011, 0.7002, 0.0993], ["Ti", "1g", 0, 0.5, 0.5], ["Ti", "2i", 0.201, 0.0986, 0.3001], ["Ti", "2i", 0.4072, 0.205, 0.602], ["O", "2i", -0.0568, 0.2631, 0.7476], ["O", "2i", 0.0988, 0.1184, 0.6458], ["O", "2i", 0.0727, 0.8218, 0.7514], ["O", "2i", 0.1313, 0.7805, 0.0495], ["O", "2i", 0.1124, 0.4962, 0.1519], ["O", "2i", 0.2576, 0.3425, 0.0523], ["O", "2i", 0.1704, 0.8847, 0.5436], ["O", "2i", 0.2592, 0.6875, 0.4412], ["O", "2i", 0.2944, 0.4185, 0.5467], ["O", "2i", 0.3284, 0.3789, 0.8506], ["O", "2i", 0.3093, 0.0952, 0.9528], ["O", "2i", 0.4566, 0.9432, 0.8535], ["O", "2i", 0.3357, 0.4628, 0.3454], ["O", "2i", 0.4917, 0.3065, 0.2453], ["O", "2i", 0.4866, 0.029, 0.3497]], "relaxed_in": "r²SCAN+U (U = 1 eV on Cr and 1.4 eV on Ti)", "starting_structure": "a calculated one from the Materials Project"}, "values": {"sites": {"Ca": {"Vzz_1e21_V_per_m2": 2.07, "asymmetry": 0.7, "isotope": "43Ca", "quadrupole_coupling_size_MHz": 2.04, "highest_NQR_line_MHz": 0.414}, "La1": {"Vzz_1e21_V_per_m2": 8.71, "asymmetry": 0.69, "Vzz_axis": "at 87° to its shortest bond (to O)", "isotope": "139La", "quadrupole_coupling_size_MHz": 43.4, "highest_NQR_line_MHz": 8.83}, "La2": {"Vzz_1e21_V_per_m2": -11.0, "asymmetry": 0.95, "Vzz_axis": "at 13° to its shortest bond (to O)", "isotope": "139La", "quadrupole_coupling_size_MHz": 54.8, "highest_NQR_line_MHz": 10.6}, "La3": {"Vzz_1e21_V_per_m2": 8.42, "asymmetry": 0.63, "Vzz_axis": "at 90° to its shortest bond (to O)", "isotope": "139La", "quadrupole_coupling_size_MHz": 41.9, "highest_NQR_line_MHz": 8.6}, "La4": {"Vzz_1e21_V_per_m2": 9.11, "asymmetry": 0.71, "Vzz_axis": "at 89° to its shortest bond (to O)", "isotope": "139La", "quadrupole_coupling_size_MHz": 45.4, "highest_NQR_line_MHz": 9.21}, "Cr1": {"Vzz_1e21_V_per_m2": 0.5, "asymmetry": 0.54, "isotope": "53Cr", "quadrupole_coupling_size_MHz": 1.81, "highest_NQR_line_MHz": 0.948}, "Cr2": {"Vzz_1e21_V_per_m2": 0.44, "asymmetry": 0.96, "isotope": "53Cr", "quadrupole_coupling_size_MHz": 1.6, "highest_NQR_line_MHz": 0.917}, "Cr3": {"Vzz_1e21_V_per_m2": 0.48, "asymmetry": 0.35, "isotope": "53Cr", "quadrupole_coupling_size_MHz": 1.75, "highest_NQR_line_MHz": 0.894}, "Ti1": {"Vzz_1e21_V_per_m2": 4.34, "asymmetry": 0.2, "isotope": "49Ti", "quadrupole_coupling_size_MHz": 25.9, "highest_NQR_line_MHz": 5.53}, "Ti2": {"Vzz_1e21_V_per_m2": -5.56, "asymmetry": 0.81, "isotope": "49Ti", "quadrupole_coupling_size_MHz": 33.2, "highest_NQR_line_MHz": 6.61}, "Ti3": {"Vzz_1e21_V_per_m2": -0.95, "asymmetry": 0.92, "isotope": "49Ti", "quadrupole_coupling_size_MHz": 5.7, "highest_NQR_line_MHz": 1.11}, "O1": {"Vzz_1e21_V_per_m2": 2.67, "asymmetry": 0.13, "isotope": "17O", "quadrupole_coupling_size_MHz": 1.65, "highest_NQR_line_MHz": 0.494}, "O2": {"Vzz_1e21_V_per_m2": -1.4, "asymmetry": 0.46, "isotope": "17O", "quadrupole_coupling_size_MHz": 0.866, "highest_NQR_line_MHz": 0.25}, "O3": {"Vzz_1e21_V_per_m2": 2.93, "asymmetry": 0.31, "isotope": "17O", "quadrupole_coupling_size_MHz": 1.81, "highest_NQR_line_MHz": 0.534}, "O4": {"Vzz_1e21_V_per_m2": 4.56, "asymmetry": 0.29, "isotope": "17O", "quadrupole_coupling_size_MHz": 2.83, "highest_NQR_line_MHz": 0.834}, "O5": {"Vzz_1e21_V_per_m2": 4.32, "asymmetry": 0.27, "isotope": "17O", "quadrupole_coupling_size_MHz": 2.67, "highest_NQR_line_MHz": 0.791}, "O6": {"Vzz_1e21_V_per_m2": 4.48, "asymmetry": 0.24, "isotope": "17O", "quadrupole_coupling_size_MHz": 2.78, "highest_NQR_line_MHz": 0.824}, "O7": {"Vzz_1e21_V_per_m2": -1.16, "asymmetry": 0.38, "isotope": "17O", "quadrupole_coupling_size_MHz": 0.72, "highest_NQR_line_MHz": 0.21}, "O8": {"Vzz_1e21_V_per_m2": 0.87, "asymmetry": 0.2, "isotope": "17O", "quadrupole_coupling_size_MHz": 0.541, "highest_NQR_line_MHz": 0.161}, "O9": {"Vzz_1e21_V_per_m2": 1.37, "asymmetry": 0.71, "isotope": "17O", "quadrupole_coupling_size_MHz": 0.849, "highest_NQR_line_MHz": 0.236}, "O10": {"Vzz_1e21_V_per_m2": 4.45, "asymmetry": 0.32, "isotope": "17O", "quadrupole_coupling_size_MHz": 2.76, "highest_NQR_line_MHz": 0.811}, "O11": {"Vzz_1e21_V_per_m2": 4.44, "asymmetry": 0.24, "isotope": "17O", "quadrupole_coupling_size_MHz": 2.75, "highest_NQR_line_MHz": 0.816}, "O12": {"Vzz_1e21_V_per_m2": 4.41, "asymmetry": 0.26, "isotope": "17O", "quadrupole_coupling_size_MHz": 2.73, "highest_NQR_line_MHz": 0.809}, "O13": {"Vzz_1e21_V_per_m2": -1.58, "asymmetry": 0.68, "isotope": "17O", "quadrupole_coupling_size_MHz": 0.977, "highest_NQR_line_MHz": 0.273}, "O14": {"Vzz_1e21_V_per_m2": 2.86, "asymmetry": 0.11, "isotope": "17O", "quadrupole_coupling_size_MHz": 1.77, "highest_NQR_line_MHz": 0.531}, "O15": {"Vzz_1e21_V_per_m2": -1.6, "asymmetry": 0.37, "isotope": "17O", "quadrupole_coupling_size_MHz": 0.992, "highest_NQR_line_MHz": 0.29}}}, "ground_state": {"method": "r²SCAN+U", "program": "dft", "energy_above_hull_meV_per_atom": 11, "magnetic_order": "ferrimagnetic"}, "notes_on_the_results": {"notes": ["Where the asymmetry is near 1, Vzz's sign and axis say little.", "The remaining notes are on the crystal's structure and ground state.", "The crystal's relaxation moved far from the starting structure.", "The lowest calculated mixture of competing phases rests on the fitted energy of Cr, with which that metal's compounds are usually off by 0.1 eV for each of its atoms, and seldom by over 0.3. Alloys and other metal-rich compounds of Cr are left out in r²SCAN+U, and one of them might lower the mixture.", "The electrons with a U may settle in several states, and this is the lowest that a search found in this cell."]}, "run_times": {"this_property": ["r²SCAN+U single point with electric field gradients (50 atoms, 98 k-points, spin-polarised): 6.5 min on 16 vCPUs (AMD EPYC)."]}}